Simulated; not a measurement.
{"formula": "La2WO6", "space_group": "P2_12_12_1", "property": "Seebeck coefficient against doping and temperature", "of": {"carriers": "electrons"}, "method": {"name": "Boltzmann equation at a constant relaxation time, on r²SCAN's bands with spin–orbit coupling", "program": "The DFT code and BoltzTraP2 26.3.1", "known_error": "In our only tests with gaps over 1 eV in r²SCAN, on three oxides and TiCoSb, whose gaps reach 2.2 eV, it fell short of all 14 measured coefficients, typically by a third. Our checks add no k-points between the lines that a note describes, so a value can occasionally be off by several times what they show, above all where many bands cross near an edge, as in a supercell."}, "notes": ["Each mass is that of one parabolic band with as many electrons and the same conductivity or Seebeck coefficient.", "The values without an axis are for grains of all orientations side by side.", "While one sign of carrier conducts, the coefficient depends on how the relaxation time changes with energy, and not on its length. The second set of values has scattering in proportion to the density of states, which in doped crystals missed measurements by more, nearly always falling short, and sometimes had the wrong sign.", "The highest power factor is sought among the dopings of 10¹⁷ to 10²¹ per cm³ that give the coefficient the carriers' own sign, and leave the Fermi level within 0.5 eV of the gap.", "Doping only moves the Fermi level in the static crystal's bands, which is crude at 10²¹ per cm³. Phonon drag and polarons are left out, and whether the crystal can be so doped or so heated isn't calculated.", "The remaining notes are on the crystal's structure and ground state.", "In a wide-gap oxide of Ti, V, Nb, Ta, Mo or W, the gap in r²SCAN is typically 0 to 15% below the measured edge of absorption, by our tests."], "caution": "Some of these results are doubtful; see the notes after them.", "values": {"net_doping_per_cm3": [1e+18, 1e+19, 1e+20, 1e+21], "seebeck_coefficient_microvolt_per_K": {"300 K": [-711, -512, -313, -107], "600 K": [-756, -558, -359, -157], "900 K": [-790, -592, -393, -194]}, "seebeck_coefficient_with_scattering_by_density_of_states_microvolt_per_K": {"300 K": [-697, -498, -300, -93], "600 K": [-744, -545, -346, -144], "900 K": [-780, -581, -383, -183]}, "seebeck_coefficient_by_axis_microvolt_per_K": {"a": {"300 K": [-715, -517, -317, -107], "600 K": [-748, -550, -351, -145], "900 K": [-778, -580, -381, -180]}, "b": {"300 K": [-686, -488, -290, -100], "600 K": [-775, -576, -379, -189], "900 K": [-816, -618, -419, -223]}, "c": {"300 K": [null, null, null, null], "600 K": [null, null, null, null], "900 K": [null, null, null, null]}}, "conductivity_over_relaxation_time_1e18_per_ohm_m_s": {"300 K": [0.002, 0.02, 0.2, 1.6], "600 K": [0.001, 0.01, 0.098, 0.82], "900 K": [0.00063, 0.0062, 0.062, null]}, "conductivity_over_relaxation_time_by_axis_1e18_per_ohm_m_s": {"a": {"300 K": [0.0043, 0.043, 0.42, 3.5], "600 K": [0.0021, 0.021, 0.21, 1.7], "900 K": [0.0013, 0.013, 0.12, 1.1]}, "b": {"300 K": [0.00092, 0.0092, 0.088, 0.59], "600 K": [0.00045, 0.0045, 0.044, 0.38], "900 K": [0.00032, 0.0032, 0.031, 0.29]}, "c": {"300 K": [null, null, null, null], "600 K": [null, null, null, null], "900 K": [null, null, null, null]}}, "fermi_level_above_the_conduction_band_bottom_eV": {"300 K": [-0.17, -0.11, -0.05, 0.02], "600 K": [-0.39, -0.27, -0.15, -0.02], "900 K": [-0.63, -0.45, -0.27, -0.08]}, "conductivity_mass_in_electron_masses": {"300 K": [14, 14, 14, 18], "600 K": [28, 28, 29, 34], "900 K": [45, 45, 46, null]}, "seebeck_mass_in_electron_masses": {"300 K": [5.4, 5.4, 5.3, 3.9], "600 K": [3.8, 3.8, 3.8, 3.3], "900 K": [3.3, 3.3, 3.3, 3.0]}, "highest_power_factor_over_relaxation_time_1e10_W_per_m_K2_s": {"300 K": 2.7, "600 K": 2.2, "900 K": null}, "doping_at_that_power_factor_per_cm3": {"300 K": 4e+20, "600 K": 6e+20, "900 K": null}, "seebeck_coefficient_at_that_power_factor_microvolt_per_K": {"300 K": -195, "600 K": -202, "900 K": null}, "gap_of_these_bands_eV": 3.63}, "structure": {"cell": {"a": 7.517, "b": 10.39, "c": 12.809}, "sites": [["La", "4a", 0.02, 0.2229, 0.4131], ["La", "4a", 0.0676, 0.0844, 0.9154], ["La", "4a", 0.2367, 0.0476, 0.1739], ["La", "4a", 0.2387, 0.5544, 0.3657], ["W", "4a", 0.0353, 0.3778, 0.1308], ["W", "4a", 0.051, 0.7287, 0.819], ["O", "4a", 0.0011, 0.2928, 0.8162], ["O", "4a", 0.0227, 0.5576, 0.7701], ["O", "4a", 0.0256, 0.2033, 0.081], ["O", "4a", 0.0286, 0.9433, 0.0704], ["O", "4a", 0.0496, 0.5451, 0.2069], ["O", "4a", 0.0986, 0.9474, 0.4814], ["O", "4a", 0.1514, 0.2485, 0.6107], ["O", "4a", 0.1746, 0.6571, 0.9351], ["O", "4a", 0.1747, 0.3042, 0.2485], ["O", "4a", 0.1768, 0.8821, 0.8505], ["O", "4a", 0.1788, 0.8518, 0.2943], ["O", "4a", 0.2509, 0.5897, 0.5556]], "relaxed_in": "r²SCAN", "starting_structure": "a calculated one from the Materials Project"}, "ground_state": {"method": "r²SCAN", "program": "dft", "energy_above_hull_meV_per_atom": 7, "magnetic_order": "none"}, "notes_on_the_results": {"notes": ["The electrons are so heavy that they may hop rather than move in bands, which the calculation assumes.", "The bands have a gap of 3.63 eV, against a gap of 3.72 eV without spin–orbit coupling. r²SCAN puts empty f bands too low and filled ones too high, so these results would be unreliable if the narrow f bands of La lay near a band edge, which this calculation doesn't tell.", "The sums count the calculated bands' states within 1.2 eV of the band edges, with BoltzTraP2's limit on the Fermi function's argument (fd._FD_XMAX) set to 60. For the second set, our script finds the mean squared velocity at each energy in bins of 0.005 meV, on up to eight randomly shifted k-meshes.", "BoltzTraP2 interpolated the bands from 56 k-points that symmetry leaves distinct, and misses further points near the edges by about 3 meV. The crystal's lattice planes lie up to 12.8 Å apart, so each k-point near a band edge was put on a line of 12 across the zone, at right angles to those planes. As a check, the sums were repeated with lines of half as many, and with a Fourier series that is smoother from one line to the next, each time with other random shifts. That changes the given tables of Seebeck coefficients and conductivities by 5% or less, with a coefficient's size taken as at least 86 μV/K and at most 500. Any that it changes by over 5%, or doesn't give, is null, as is an axis's coefficient wherever its conductivity is. So is any mass or power factor that rests on one, or itself changes by over 10%, or whose best doping isn't settled.", "The remaining notes are on the crystal's structure and ground state.", "The crystal lies 7 meV per atom above another structure of this formula, one from the Materials Project in space group P2_12_12_1 too but with its atoms arranged differently."]}, "run_times": {"this_property": ["r²SCAN+SOC single point with band energies, 2 runs (72 atoms, 12 k-points): 7.1 min (bands at 16 k-points) and 16 min (bands at 40 k-points) on 16 vCPUs (Intel Xeon).", "r²SCAN+SOC single point with band energies (72 atoms, 12 k-points, bands at 46 k-points): 10 min on 16 vCPUs (Intel Xeon).", "BoltzTraP2, band interpolation and Boltzmann transport, 3 runs (72 atoms, 144 bands): from 80 s to 95 s (both of those: 56 irreducible k-points) on 4 vCPUs (Intel Xeon), summing to 4.4 min.", "Together these used 9.2 vCPU-hours."]}}